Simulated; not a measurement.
{"formula": "Zr4ZnAlC2", "space_group": "P-6m2", "property": "Bader charges", "method": {"name": "r²SCAN, with Bader's analysis of the density", "program": "our DFT code", "known_error": "In our tests on over 100 crystals, our DFT code's and VASP's mean charges of an element differed by 0.01 e in the median, and by about 0.3 e at most, in perchlorates, where our DFT code's match a calculation with all the electrons."}, "notes": ["A Bader charge is not an oxidation state: in a salt it's usually smaller, and in an alloy it also counts how the atoms share the space.", "Our own script averages the atoms' charges, and gives any maximum of the density on a bond between two like atoms of a non-metal or metalloid to those atoms.", "Electrons between the atoms, as in an electride, count as an atom's unless the density has a maximum there."], "values": {"mean_charges_e": {"Zr": 1.59, "Zn": -1.03, "Al": -0.96, "C": -2.19}, "mean_basin_volumes_Å3": {"Zr": 14.5, "Zn": 24.8, "Al": 26.0, "C": 14.5}}, "structure": {"cell": {"a": 3.315, "c": 14.496}, "sites": [["Zr", "2g", 0, 0, 0.336], ["Zr", "2h", "1/3", "2/3", 0.1605], ["Zn", "1a", 0, 0, 0], ["Al", "1d", "1/3", "2/3", 0.5], ["C", "2i", "2/3", "1/3", 0.2482]], "relaxed_in": "r²SCAN", "starting_structure": "a calculated one from the Open Quantum Materials Database"}, "ground_state": {"method": "r²SCAN", "program": "our DFT code", "energy_above_hull_meV_per_atom": 92, "magnetic_order": "none"}, "run_times": {"this_property": ["Our DFT code, r²SCAN single point with Bader charges (8 atoms, 900 k-points): 27 s on 4 vCPUs (Intel Xeon)."]}}